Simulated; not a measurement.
{"formula": "Sc6Pd2In", "space_group": "Immm", "property": "relaxed structure and formation energy", "method": {"name": "r²SCAN", "program": "dft", "known_error": "On alloys and other crystals with few anions or none in our tests, it missed measured formation enthalpies by 0.05 eV per atom and volumes by 1.5% on average. Its competing phases and elements may have used any of our builds. Put on one zero, their energies agreed within 0.13 meV per atom in nine of ten, but about one magnetic run in fifty ended in another state."}, "notes": ["A learned potential took the relaxation's first steps, and DFT finished it. No distortion of lower symmetry was looked for, except any that an order of spins or orbitals brings, so the crystal may be unstable against one.", "The hull is built from a list of measured and predicted phases of these elements, in the same method. Most of those were relaxed by a learned potential and then loosely by DFT, which in a few left the potential's cell as it was.", "In our tests the cohesive energies of 22 transition metals missed by 0.4 eV per atom on average, and a compound carries its elements' errors in proportion.", "The states at the Fermi level are averaged over about 0.1 eV.", "A label such as Sc1 counts that element's sites, in the structure's order.", "The formation energy is relative to hcp Sc (ferromagnetic in r²SCAN, unlike the real metal; the moments lower that metal by about 40 meV per Sc atom), fcc Pd (ferromagnetic in r²SCAN, unlike the real metal; the moments lower that metal by about 10 meV per Pd atom) and tetragonal In.", "Our list of phases has no other structure of this formula, so none was compared."], "structure": {"cell": {"a": 8.957, "b": 9.072, "c": 9.671}, "sites": [["Sc", "8l", 0, 0.2948, 0.237], ["Sc", "8m", 0.2077, 0, 0.1737], ["Sc", "8n", 0.2903, 0.3132, 0], ["Pd", "4g", 0, 0.1549, 0], ["Pd", "4i", 0, 0, 0.3612], ["In", "2b", 0, 0.5, 0.5], ["In", "2d", 0.5, 0, 0.5]], "relaxed_in": "r²SCAN", "before_relaxation": {"source": "a calculated one from the Alexandria database", "space_group": "Immm", "cell": {"a": 8.978, "b": 9.053, "c": 9.71}, "sites": [["Sc", "8l", 0, 0.2952, 0.2389], ["Sc", "8m", 0.2096, 0, 0.1743], ["Sc", "8n", 0.2888, 0.3126, 0], ["Pd", "4g", 0, 0.1555, 0], ["Pd", "4i", 0, 0, 0.3612], ["In", "2b", 0, 0.5, 0.5], ["In", "2d", 0.5, 0, 0.5]]}}, "values": {"formation_energy_eV_per_atom": -0.562, "energy_above_hull_meV_per_atom": 38, "cohesive_energy_eV_per_atom": 4.42, "band_gap_eV": 0.0, "states_at_fermi_level_per_eV_per_atom": 0.77, "unenhanced_sommerfeld_coefficient_mJ_per_K2_per_mol_of_atoms": 1.8, "density_g_per_cm3": 5.05, "volume_Å3_per_atom": 21.83, "magnetic_order": "none", "dimensions_of_bonding": 3, "is_polar": false, "nearest_neighbours_Å": {"Sc–Pd": 2.6, "Sc–In": 2.95}, "neighbours": {"Sc1": "2 Pd at 2.62 and 2.93 Å, 2 In at 2.95 and 3.15 Å and 8 Sc at 3.31 to 3.47 Å", "Sc2": "3 Pd (1 at 2.60 and 2 at 2.87 Å), 1 In at 3.11 Å and 9 Sc at 3.32 to 3.58 Å", "Sc3": "3 Pd (2 at 2.86 and 1 at 2.97 Å), 2 In at 3.10 and 3.41 Å and 9 Sc at 3.31 to 3.58 Å", "Pd1": "8 Sc (2 at 2.62, 4 at 2.87 and 2 at 2.97 Å), 1 Pd at 2.81 Å and 1 In at 3.13 Å", "Pd2": "8 Sc (2 at 2.60, 4 at 2.86 and 2 at 2.93 Å) and 1 Pd at 2.68 Å", "In1": "12 Sc (4 at 3.11, 4 at 3.15 and 4 at 3.41 Å) [icosahedron]", "In2": "8 Sc (4 at 2.95 and 4 at 3.10 Å) and 2 Pd at 3.13 Å"}, "lowest_mixture_of_other_formulas": [{"formula": "Sc2Pd", "space_group": "Fd-3m", "share_of_atoms": 0.667, "formation_energy_eV_per_atom": -0.662, "structure_is_from": "the Materials Project"}, {"formula": "Sc2In", "space_group": "P6_3/mmc", "share_of_atoms": 0.333, "formation_energy_eV_per_atom": -0.477, "structure_is_from": "the Materials Project"}], "energy_above_that_mixture_meV_per_atom": 38}, "notes_on_the_results": {"notes": ["No lower state came from starting with parallel or opposed spins."]}, "run_times": {"relaxation_and_ground_state": ["The learned potential PET-MAD, first guess at the structure, which DFT may not use (18 atoms): 12 s on 4 vCPUs (Intel Xeon).", "r²SCAN single point, 2 runs (18 atoms): 21 s (96 k-points, light settings) and 31 s (3×3×3 k-mesh, spin-polarised) on 4 vCPUs (AMD EPYC).", "r²SCAN single point, 10 runs (18 atoms): from 10 s to 44 s (both of those: 96 k-points, spin-polarised, light settings) on 16 vCPUs, summing to 4.0 min.", "r²SCAN relaxation (18 atoms, 108 k-points, 5 steps): 13 s on 16 vCPUs (AMD EPYC).", "r²SCAN single point with band energies (18 atoms, 108 k-points, bands at 95 k-points): 18 s on 16 vCPUs (AMD EPYC).", "Together these used 76 vCPU-minutes."]}}